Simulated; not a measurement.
{"molecule": "Ru(CO)3(NMe3)", "what": "How tricarbonyl(trimethylamine)ruthenium ionises, takes up an electron and breaks into ions, in the gas", "formula": "C6H9NO3Ru", "ligands": {"CO": "carbonyl", "NMe3": "trimethylamine"}, "about": "Each species is calculated as one molecule in vacuum, in its lowest form found. Molecules are chosen to fill series, and some have never been made.", "series": ["The ions of M(CO)3(NMe3), in the gas", "The ions of Ru(CO)3L (L neutral), in the gas", "Ions by the loss of CO from M(CO)3(NMe3), in the gas", "Ions by the loss of CO from Ru(CO)3L (L neutral), in the gas", "Ions by the loss of NMe3 from M(CO)3(NMe3), in the gas", "Ions by the loss of L from Ru(CO)3L (L neutral), in the gas"], "method": {"program": "PySCF 2.15.1, with density fitting. Our own code converges most of its orbitals, by direct minimisation, moves the atoms, and does some of its sums in a faster order.", "structures": "Relaxed in ωB97X-D3(BJ) and def2-TZVP (def2-SVP on C and H past 12 atoms), with core potentials beyond Kr, and with diffuse s and p functions for an anion. Differences of its forces gave the harmonic vibrations. Hirshfeld's charges and spins rest on spherical, spin-restricted Hartree–Fock atoms in their ground configurations, with fractional fillings.", "search": "A neutral's shapes, conformers and spins were searched with the learned potential OrbMol-v2, and then with DFT. Each ion was relaxed in its likely spins, first in def2-SVP, from the neutral's structure, from forms that the potential proposed and, with up to 8 atoms, from stretched and bent ones. It's the lowest form that any start reached, even if its bonds changed. Other isomers weren't searched for, and may lie lower.", "energies": "Differences of single points on those structures, with all electrons and scalar relativity (X2C), in x2c-TZVPPall with diffuse s, p and d functions (on H, x2c-TZVPall with a diffuse s). Each electronic state is the lowest found in ωB97X-D3(BJ), and the other methods start from it. Open shells are unrestricted, and so is a singlet where that was found to lower it. The main method is ωB97M-V, whose VV10 term is added after convergence, and B2GP-PLYP is a double hybrid. Each species has the spin that is lowest in ωB97M-V, unless all three other functionals put another lower. PBE0, and r²SCAN more so, tend to spread a hole or an extra electron too widely, which makes such ions too stable. An anion counts only if it holds its electron, in ωB97M-V and at its own structure, since the energy of one that doesn't depends on the basis.", "shared_terms": "Every method's value includes the same spin–orbit shift, from two-component X2C with Boettger's screening, in a split-valence basis, with 30% exact and 70% non-collinear Slater exchange, whose spin part is scaled where a transition metal's spin would otherwise change. In tests that scaling itself lowered a state by up to 0.14 eV (2% of an ionisation energy), and which states had it isn't recorded. The shift can also miss much of a degenerate level's lowering, which matters most in small radicals of heavy metals. Adiabatic values and thresholds are for 0 K, with the same unscaled zero-point energies. Vertical ones have none. An affinity is positive where the anion lies below the neutral.", "neutrals_whose_search_was_refined_in_PBE0-D3(BJ)_in_dft": ["Ru(CO)3(NMe3)", "CO", "Ru(CO)3", "NMe3"]}, "checks_against_measurements": ["On 24 measured vertical ionisation energies of transition metals' compounds (d⁰ and d¹⁰ halides and oxides, metallocenes and two carbonyls), ωB97M-V is off by a mean of 0.22 eV (2.3%), which passes the limit of 5% that was set beforehand, as do its trends. It had no case like this one, so this counts as unchecked.", "On 23 measured adiabatic ionisation energies of transition metals' compounds (small oxides, carbonyls, Cp compounds and three monofluorides), ωB97M-V is off by a mean of 0.22 eV (2.9%), which passes the limit of 5% that was set beforehand, as do its trends. It had no case like this one, so this counts as unchecked.", "On 36 measured adiabatic electron affinities of transition metals' compounds (mostly oxides and carbonyls, with only two halides), ωB97M-V is off by a mean of 0.20 eV (9.8%), which passes the limit of 12% that was set beforehand, as do its trends. It had no case like this one, so this counts as unchecked.", "On 14 measured vertical detachment energies (two thirds of them of metal halides' closed-shell anions), ωB97M-V is off by a mean of 0.13 eV (2.7%), but that is too few to judge. It gave no value for 1 more. Its mean signed error is -2.0%, and its largest is 0.22 eV. Its differences between related molecules are 17% off, and 5 of the 5 that are clearly not zero have the right sign. The other methods' mean errors are PBE0-D3(BJ) 11.1% on 14, r²SCAN-D4 15.0% on 14, B2GP-PLYP-D3(BJ) 5.4% on 14, CCSD(T) 1.2% on 14.", "On 16 measured thresholds of dissociative ionisation (of halomethanes, three hydrides and three carbonyls), ωB97M-V is off by a mean of 0.25 eV (2.1%), which passes the limit of 3% that was set beforehand, as do its trends. It had no case like this one, so this counts as unchecked.", "Vertical affinities and the other thresholds have no check of their own."], "check_of_the_search": "120 of these molecules, of up to 25 atoms, were drawn at random and calculated again from other starts, with twice the search. Of 63 main-group ones, 59 kept their ionisation energies and adiabatic affinity within 0.05 eV (about 0.5% of an ionisation energy), and in 1 a value changed by over 0.2 eV or only one search found the ion. Of 57 with a transition metal, 54 kept their ionisation energies and adiabatic affinity within 0.05 eV (about 0.5% of an ionisation energy), and in none a value changed by over 0.2 eV or only one search found the ion.", "check_in_a_second_code": "Psi4 1.11 repeated ωB97M-V's single points for 56 small molecules drawn at random, from its own first guess and with no search for the electronic state. Of 99 adiabatic ionisation energies and affinities, 88 agree within 0.02 eV (about 0.2% of an ionisation energy, or 1% of an affinity), and 9 differ by over 0.1 eV. In 8 of those Psi4's total energies are the higher, as they would be if it stopped in a higher state. The median difference is 0.3 meV. ", "doubts": ["Some of these results are doubtful; see the notes after them."], "ionisation": {"vertical_ionisation_energy": {"eV": {"ωB97M-V": 7.31, "PBE0-D3(BJ)": 7.45, "r²SCAN-D4": 7.54, "B2GP-PLYP-D3(BJ)": 7.86}, "agreement": "They agree on its sign, and span 0.55 eV (8% of ωB97M-V's).", "of_which_eV": {"spin–orbit": -0.04}}, "adiabatic_ionisation_energy": {"eV": {"ωB97M-V": 6.33, "PBE0-D3(BJ)": 6.6, "r²SCAN-D4": 6.83, "B2GP-PLYP-D3(BJ)": 7.0}, "agreement": "They agree on its sign, and span 0.67 eV (11% of ωB97M-V's).", "of_which_eV": {"zero-point": 0.01, "spin–orbit": -0.01}}, "the_ion's_relaxation_from_the_neutral's_structure_in_ωB97M-V_eV": -1.02, "the_orbital_that_is_emptied_in_ωB97M-V": {"percent_on": {"Ru 4d": 67, "C 2p": 12, "O 2p": 10, "C 2s": 6}, "rms_radius_Å": 1.6, "without_that_electron_it_is_a": "doublet"}}, "attachment": {"vertical_electron_affinity": {"eV": {"ωB97M-V": 0.28, "PBE0-D3(BJ)": 0.41, "r²SCAN-D4": 0.5, "B2GP-PLYP-D3(BJ)": 0.36}, "agreement": "They agree on its sign, and span 0.22 eV (79% of ωB97M-V's).", "of_which_eV": {"spin–orbit": 0.0}}, "adiabatic_electron_affinity": {"eV": {"ωB97M-V": 0.58, "PBE0-D3(BJ)": 0.73, "r²SCAN-D4": 0.87, "B2GP-PLYP-D3(BJ)": 0.8}, "agreement": "They agree on its sign, and span 0.29 eV (50% of ωB97M-V's).", "of_which_eV": {"zero-point": 0.08, "spin–orbit": 0.0}}, "anion's_vertical_detachment_energy": {"eV": {"ωB97M-V": 1.25, "PBE0-D3(BJ)": 1.37, "r²SCAN-D4": 1.45, "B2GP-PLYP-D3(BJ)": 1.47}, "agreement": "They agree on its sign, and span 0.22 eV (18% of ωB97M-V's).", "of_which_eV": {"spin–orbit": 0.0}}, "the_ion's_relaxation_from_the_neutral's_structure_in_ωB97M-V_eV": -0.21, "the_extra_electron's_orbital_in_the_relaxed_anion_in_ωB97M-V": {"percent_on": {"C 2p": 32, "Ru 4d": 29, "O 2p": 13, "C 2s": 10, "beyond the free atoms' filled and partly filled shells": 11}, "rms_radius_Å": 2.1, "without_that_electron_it_is_a": "singlet"}}, "breaking": {"a_threshold_is": "The least energy that an electron has to bring, for two parts at rest in their lowest forms. An ion can appear later than that, since no barrier or rate of breaking is calculated, and attachment happens only at the molecule's resonances, which aren't calculated either. A negative threshold means that the step gives out energy. To break a bond into neutrals or an ion pair, an electron usually has to excite the molecule first, which can take several eV more than the energy given. Only the breaks that are listed were calculated, and another, such as one within a ligand or the loss of H2 or HX, may need less.", "breaks": [{"parts": [{"species": "Ru(CO)2(NMe3)", "name": "dicarbonyl(trimethylamine)ruthenium", "spins": {"Ru(CO)2(NMe3)": "singlet", "Ru(CO)2(NMe3)⁺": "doublet", "Ru(CO)2(NMe3)⁻": "doublet"}, "in_ωB97M-V_eV": {"adiabatic ionisation energy, to Ru(CO)2(NMe3)⁺ (rearranged)": 6.07, "adiabatic electron affinity": 0.42}, "notes": ["Ru(CO)2(NMe3)⁺ has 1 new Ru–H contact at a bonding distance (1.98 Å)."]}, {"species": "CO", "name": "carbon monoxide", "spins": {"CO": "singlet", "CO⁺": "doublet"}, "in_ωB97M-V_eV": {"adiabatic ionisation energy": 14.21}, "notes": ["No form of CO⁻ was found that holds its electron and lies less than 1 eV above CO, in ωB97X-D3(BJ) and without zero-point energy."]}], "thresholds": [{"bond dissociation energy at 0 K": "Ru(CO)3(NMe3) → Ru(CO)2(NMe3) + CO", "eV": {"ωB97M-V": 1.54, "PBE0-D3(BJ)": 1.8, "r²SCAN-D4": 1.92, "B2GP-PLYP-D3(BJ)": 1.74}, "agreement": "They agree on its sign, and span 0.38 eV (25% of ωB97M-V's).", "of_which_eV": {"zero-point": -0.11, "spin–orbit": 0.0}}, {"dissociative ionisation": "e⁻ + Ru(CO)3(NMe3) → Ru(CO)2(NMe3)⁺ (rearranged) + CO + 2 e⁻", "eV": {"ωB97M-V": 7.61, "PBE0-D3(BJ)": 8.01, "r²SCAN-D4": 8.29, "B2GP-PLYP-D3(BJ)": 8.41}, "agreement": "They agree on its sign, and span 0.80 eV (11% of ωB97M-V's).", "of_which_eV": {"zero-point": -0.11, "spin–orbit": -0.01}, "dissociation_energy_of_Ru(CO)3(NMe3)⁺_into_these_in_ωB97M-V_eV": 1.28}, {"dissociative ionisation": "e⁻ + Ru(CO)3(NMe3) → Ru(CO)2(NMe3) + CO⁺ + 2 e⁻", "eV": {"ωB97M-V": 15.75, "PBE0-D3(BJ)": 15.78, "r²SCAN-D4": 15.76, "B2GP-PLYP-D3(BJ)": 15.77}, "agreement": "They agree on its sign, and span 0.03 eV (0% of ωB97M-V's).", "of_which_eV": {"zero-point": -0.1, "spin–orbit": 0.0}, "dissociation_energy_of_Ru(CO)3(NMe3)⁺_into_these_in_ωB97M-V_eV": 9.43}, {"dissociative attachment": "e⁻ + Ru(CO)3(NMe3) → Ru(CO)2(NMe3)⁻ + CO", "eV": {"ωB97M-V": 1.12, "PBE0-D3(BJ)": 1.22, "r²SCAN-D4": 1.19, "B2GP-PLYP-D3(BJ)": 1.0}, "agreement": "They agree on its sign, and span 0.22 eV (20% of ωB97M-V's).", "of_which_eV": {"zero-point": -0.17, "spin–orbit": 0.0}, "dissociation_energy_of_Ru(CO)3(NMe3)⁻_into_these_in_ωB97M-V_eV": 1.7}, {"ion pair": "e⁻ + Ru(CO)3(NMe3) → Ru(CO)2(NMe3)⁻ + CO⁺ + e⁻", "eV": {"ωB97M-V": 15.34, "PBE0-D3(BJ)": 15.2, "r²SCAN-D4": 15.02, "B2GP-PLYP-D3(BJ)": 15.02}, "agreement": "They agree on its sign, and span 0.32 eV (2% of ωB97M-V's).", "of_which_eV": {"zero-point": -0.16, "spin–orbit": 0.0}}]}, {"parts": [{"species": "Ru(CO)3", "name": "tricarbonylruthenium", "spins": {"Ru(CO)3": "singlet", "Ru(CO)3⁺": "doublet", "Ru(CO)3⁻": "doublet"}, "in_ωB97M-V_eV": {"adiabatic ionisation energy": 7.16, "adiabatic electron affinity": 1.58}}, {"species": "NMe3", "name": "trimethylamine", "spins": {"NMe3": "singlet", "NMe3⁺": "doublet"}, "in_ωB97M-V_eV": {"adiabatic ionisation energy": 7.72}, "notes": ["No form of NMe3⁻ was found that holds its electron and lies less than 1 eV above NMe3, in ωB97X-D3(BJ) and without zero-point energy."]}], "thresholds": [{"bond dissociation energy at 0 K": "Ru(CO)3(NMe3) → Ru(CO)3 + NMe3", "eV": {"ωB97M-V": 1.52, "PBE0-D3(BJ)": 1.57, "r²SCAN-D4": 1.65, "B2GP-PLYP-D3(BJ)": 1.81}, "agreement": "They agree on its sign, and span 0.29 eV (19% of ωB97M-V's).", "of_which_eV": {"zero-point": -0.1, "spin–orbit": 0.0}}, {"dissociative ionisation": "e⁻ + Ru(CO)3(NMe3) → Ru(CO)3⁺ + NMe3 + 2 e⁻", "eV": {"ωB97M-V": 8.68, "PBE0-D3(BJ)": 9.03, "r²SCAN-D4": 9.34, "B2GP-PLYP-D3(BJ)": 9.61}, "agreement": "They agree on its sign, and span 0.93 eV (11% of ωB97M-V's).", "of_which_eV": {"zero-point": -0.1, "spin–orbit": -0.01}, "dissociation_energy_of_Ru(CO)3(NMe3)⁺_into_these_in_ωB97M-V_eV": 2.35}, {"dissociative ionisation": "e⁻ + Ru(CO)3(NMe3) → Ru(CO)3 + NMe3⁺ + 2 e⁻", "eV": {"ωB97M-V": 9.25, "PBE0-D3(BJ)": 9.13, "r²SCAN-D4": 9.11, "B2GP-PLYP-D3(BJ)": 9.51}, "agreement": "They agree on its sign, and span 0.40 eV (4% of ωB97M-V's).", "of_which_eV": {"zero-point": -0.15, "spin–orbit": 0.0}, "dissociation_energy_of_Ru(CO)3(NMe3)⁺_into_these_in_ωB97M-V_eV": 2.92}, {"dissociative attachment": "e⁻ + Ru(CO)3(NMe3) → Ru(CO)3⁻ + NMe3", "eV": {"ωB97M-V": -0.06, "PBE0-D3(BJ)": -0.25, "r²SCAN-D4": -0.35, "B2GP-PLYP-D3(BJ)": -0.18}, "agreement": "They agree on its sign, and span 0.29 eV (483% of ωB97M-V's).", "of_which_eV": {"zero-point": -0.14, "spin–orbit": 0.0}, "dissociation_energy_of_Ru(CO)3(NMe3)⁻_into_these_in_ωB97M-V_eV": 0.52}, {"ion pair": "e⁻ + Ru(CO)3(NMe3) → Ru(CO)3⁻ + NMe3⁺ + e⁻", "eV": {"ωB97M-V": 7.66, "PBE0-D3(BJ)": 7.31, "r²SCAN-D4": 7.12, "B2GP-PLYP-D3(BJ)": 7.52}, "agreement": "They agree on its sign, and span 0.54 eV (7% of ωB97M-V's).", "of_which_eV": {"zero-point": -0.19, "spin–orbit": 0.0}}]}], "notes": ["In ωB97M-V the lowest dissociative ionisation here is e⁻ + Ru(CO)3(NMe3) → Ru(CO)2(NMe3)⁺ (rearranged) + CO + 2 e⁻, at 7.61 eV. It's the lowest in the other methods too.", "Of the thresholds given, the lowest whose ion keeps its own bonds is e⁻ + Ru(CO)3(NMe3) → Ru(CO)3⁺ + NMe3 + 2 e⁻, at 8.68 eV.", "In ωB97M-V the lowest dissociative attachment here is e⁻ + Ru(CO)3(NMe3) → Ru(CO)3⁻ + NMe3, at -0.06 eV. It's the lowest in the other methods too."]}, "structures": [{"species": "Ru(CO)3(NMe3)", "spin": "singlet", "in_ωB97X-D3(BJ)": {"parts": [{"part": "Ru", "count": 1, "Hirshfeld_charge_e": 0.14}, {"part": "CO", "count": 2, "distances_Å": {"Ru–C": 1.899}, "Hirshfeld_charge_e": -0.14}, {"part": "CO", "count": 1, "distances_Å": {"Ru–C": 1.861}, "Hirshfeld_charge_e": -0.1}, {"part": "NMe3", "count": 1, "distances_Å": {"Ru–N": 2.213}, "Hirshfeld_charge_e": 0.24}], "angles_degrees": {"C–Ru–C": [90, 136], "C–Ru–N": [94, 172]}, "zero_point_energy_eV": 4.071, "atoms_Å": "Ru 0.000 0.000 0.000; C -1.327 -1.201 -0.634; O -2.185 -1.750 -1.173; C 0.537 1.773 -0.419; O 0.688 2.834 -0.842; C 1.180 -0.647 -1.285; O 1.934 -1.065 -2.044; C -0.364 1.445 2.644; N -1.205 0.629 1.747; C -2.378 1.414 1.318; C -1.656 -0.569 2.484; H 0.544 0.885 2.906; H -0.913 1.698 3.570; H -0.069 2.371 2.135; H -2.043 2.305 0.770; H -2.978 1.726 2.193; H -3.001 0.807 0.648; H -2.182 -0.280 3.412; H -2.332 -1.159 1.854; H -0.786 -1.189 2.742"}}, {"species": "Ru(CO)3(NMe3)⁺", "spin": "doublet", "⟨S²⟩_in_ωB97M-V": 0.75, "spins_relaxed": ["doublet", "quartet"], "starts_relaxed": {"by the learned potential": 25, "by DFT": 4}, "in_ωB97X-D3(BJ)": {"parts": [{"part": "Ru", "count": 1, "Hirshfeld_charge_e": 0.35, "Hirshfeld_spin": 0.97}, {"part": "CO", "count": 1, "distances_Å": {"Ru–C": 1.923}, "Hirshfeld_charge_e": 0.06, "Hirshfeld_spin": 0.0}, {"part": "CO", "count": 2, "distances_Å": {"Ru–C": 1.99}, "Hirshfeld_charge_e": 0.11, "Hirshfeld_spin": 0.01}, {"part": "NMe3", "count": 1, "distances_Å": {"Ru–N": 2.189}, "Hirshfeld_charge_e": 0.36, "Hirshfeld_spin": 0.02}], "angles_degrees": {"C–Ru–C": [88, 176], "C–Ru–N": [91, 93, 179]}, "zero_point_energy_eV": 4.086, "atoms_Å": "Ru 0.000 0.000 0.000; C -1.338 0.824 1.109; O -2.126 1.308 1.763; C 1.254 0.093 1.543; O 1.931 0.165 2.443; C -1.344 -0.038 -1.466; O -2.145 -0.035 -2.261; C 1.976 -2.199 -0.587; N 1.546 -0.935 -1.235; C 1.096 -1.259 -2.613; C 2.698 -0.005 -1.338; H 2.421 -1.991 0.395; H 2.726 -2.715 -1.208; H 1.107 -2.860 -0.458; H 0.791 -0.340 -3.132; H 0.252 -1.961 -2.575; H 1.917 -1.726 -3.180; H 3.131 0.176 -0.345; H 3.481 -0.431 -1.988; H 2.363 0.950 -1.767"}}, {"species": "Ru(CO)3(NMe3)⁻", "spin": "doublet", "⟨S²⟩_in_ωB97M-V": 0.76, "starts_relaxed": {"by the learned potential": 22, "by DFT": 2}, "in_ωB97X-D3(BJ)": {"parts": [{"part": "Ru", "count": 1, "Hirshfeld_charge_e": 0.06, "Hirshfeld_spin": 0.44}, {"part": "CO", "count": 2, "distances_Å": {"Ru–C": 1.871}, "Hirshfeld_charge_e": -0.38, "Hirshfeld_spin": 0.11}, {"part": "CO", "count": 1, "distances_Å": {"Ru–C": 1.851}, "Hirshfeld_charge_e": -0.35, "Hirshfeld_spin": 0.26}, {"part": "NMe3", "count": 1, "distances_Å": {"Ru–N": 2.324}, "Hirshfeld_charge_e": 0.04, "Hirshfeld_spin": 0.09}], "angles_degrees": {"C–Ru–C": [96, 120], "C–Ru–N": [100, 148]}, "zero_point_energy_eV": 3.991, "atoms_Å": "Ru 0.000 0.000 0.000; C -1.341 -0.969 -0.874; O -2.110 -1.476 -1.605; C 0.474 1.701 -0.619; O 0.724 2.688 -1.206; C 1.418 -0.887 -0.793; O 2.270 -1.406 -1.411; C -0.244 1.395 2.783; N -1.126 0.574 1.950; C -2.336 1.324 1.609; C -1.481 -0.659 2.657; H 0.679 0.838 2.993; H -0.737 1.670 3.742; H 0.028 2.305 2.233; H -2.057 2.224 1.045; H -2.899 1.615 2.523; H -2.976 0.706 0.964; H -2.009 -0.440 3.611; H -2.121 -1.274 2.011; H -0.567 -1.231 2.869"}}], "notes_on_the_results": {"doubts": ["ωB97M-V lies 0.40 eV outside the other functionals' range for e⁻ + Ru(CO)3(NMe3) → Ru(CO)2(NMe3)⁺ (rearranged) + CO + 2 e⁻ (and over 0.3 eV for 1 more threshold), so the main value is unsure. In smaller compounds of transition metals where it did so, CCSD(T) usually lay towards the others.", "In B2GP-PLYP-D3(BJ), Ru(CO)3(NMe3)⁺ at the neutral's structure slid away from the electronic state that it started in."]}, "run_times": ["ωB97X-D3(BJ) relaxations of a neutral species, with its vibrations, and its single points in four functionals and with spin–orbit coupling, and its ions at that structure, its Hartree–Fock orbitals and its dipole in small fields, in PySCF (20 atoms): 1,430 s on 16 vCPUs (Intel Xeon).", "search over the ions' shapes, conformers and spins, with the learned potential OrbMol-v2, 4 runs (7 to 20 atoms): 23 to 67 s each on 4 vCPUs (AMD EPYC, Intel Xeon).", "ωB97X-D3(BJ) relaxations of a cation, with its vibrations, and its single points in four functionals and with spin–orbit coupling, in PySCF (20 atoms): 1,668 s on 16 vCPUs (AMD EPYC).", "ωB97X-D3(BJ) relaxations of an anion, with its vibrations, and its single points in four functionals and with spin–orbit coupling, in PySCF (20 atoms): 1,363 s on 16 vCPUs (AMD EPYC).", "search over shapes, conformers and spins, with the learned potential OrbMol-v2 (18 atoms): 39 s on 4 vCPUs (Intel Xeon).", "ωB97X-D3(BJ) relaxations of a neutral species, with its vibrations, and its single points in four functionals and with spin–orbit coupling, and its ions at that structure, its Hartree–Fock orbitals and its dipole in small fields, in PySCF, 2 runs (7 to 18 atoms): 839 to 1,591 s each on 8 vCPUs (AMD EPYC).", "ωB97X-D3(BJ) relaxations of a cation, with its vibrations, and its single points in four functionals and with spin–orbit coupling, in PySCF, 2 runs (7 to 18 atoms): 746 to 2,112 s each on 8 vCPUs (AMD EPYC).", "ωB97X-D3(BJ) relaxations of an anion, with its vibrations, and its single points in four functionals and with spin–orbit coupling, in PySCF, 2 runs (7 to 18 atoms): 928 to 2,183 s each on 8 vCPUs (AMD EPYC, Intel Xeon).", "ωB97X-D3(BJ) relaxations of a neutral species, with its vibrations, and its single points in four functionals and with spin–orbit coupling, and its ions at that structure, its Hartree–Fock orbitals and its dipole in small fields, in PySCF, 2 runs (2 to 13 atoms): 21 to 304 s each on 4 vCPUs (AMD EPYC).", "ωB97X-D3(BJ) relaxations of a cation, with its vibrations, and its single points in four functionals and with spin–orbit coupling, in PySCF, 2 runs (2 to 13 atoms): 26 to 242 s each on 4 vCPUs (AMD EPYC).", "ωB97X-D3(BJ) relaxations of an anion, in PySCF, 2 runs (2 to 13 atoms): 14 to 129 s each on 4 vCPUs (AMD EPYC)."]}